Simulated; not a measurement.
{"formula": "CaSc2HfS6", "space_group": "R3", "property": "piezoelectric response", "method": {"name": "r²SCAN, from the Berry phases and stresses of strained cells, the Born charges and the vibrations at Γ, at 0 K", "program": "dft", "known_error": "In our tests of r²SCAN on three crystals like wurtzite, d₃₃ was 2 to 20% from the measured one, and a soft crystal's coefficients, or those whose electrons' and atoms' parts largely cancel, can be much further off."}, "notes": ["The coefficients are the independent ones of one domain, in Voigt's notation, with x along a and y in the plane of a and b. e is for a held strain, and d for a free crystal. Both change sign in the inverted crystal.", "The values leave out spin–orbit coupling.", "The remaining notes are on the crystal's structure and ground state.", "The gap in r²SCAN is typically 20 to 30% too narrow, by our tests."], "values": {"largest_longitudinal_e_C_per_m2": 0.26, "largest_longitudinal_d_pC_per_N": 3.6, "largest_shear_d_pC_per_N": 6.7, "size_of_hydrostatic_d_pC_per_N": 0.2, "largest_longitudinal_g_mV_m_per_N": 21.1, "largest_thickness_coupling_k2_percent": 0.3, "largest_shear_thickness_coupling_k2_percent": 0.6, "largest_clamped_film_e31f_C_per_m2": 0.32, "largest_harvesting_figure_GPa": 0.6, "e_C_per_m2": {"e11": -0.2, "e14": 0.07, "e15": -0.13, "e22": -0.05, "e31": -0.07, "e33": 0.15}, "d_pC_per_N": {"d11": -3.0, "d14": 1.3, "d15": -2.5, "d22": -0.8, "d31": -1.0, "d33": 2.2}, "elastic_constants_GPa": {"C11": 124, "C12": 64.1, "C13": 55.2, "C33": 119, "C44": 38.7, "C14": -3.6, "C15": 4.1}}, "structure": {"cell": {"a": 6.575, "c": 17.836}, "sites": [["Ca", "3a", 0, 0, 0], ["Sc", "3a", 0, 0, 0.1994], ["Sc", "3a", 0, 0, 0.7048], ["Hf", "3a", 0, 0, 0.5121], ["S", "9b", 0.0023, 0.3217, 0.1106], ["S", "9b", 0.0606, 0.7066, 0.2738]], "relaxed_in": "r²SCAN", "starting_structure": "a calculated one from the Alexandria database"}, "ground_state": {"method": "r²SCAN", "program": "dft", "energy_above_hull_meV_per_atom": 53, "magnetic_order": "none"}, "notes_on_the_results": {"notes": ["The longitudinal e is largest in size along (x, y, z) = (−0.41, 0.86, 0.32), at −0.26 C/m². Of that, −0.14 comes from the electrons with the atoms held, and −0.12 from the atoms' shifts, to which the vibration at 267 cm⁻¹ (60% S and 35% Sc, by kinetic energy) gives −0.15.", "A plate's most nearly longitudinal thickness vibration has a coupling k² of up to 0.3%, with the plate's normal along (x, y, z) = (−0.42, 0.86, 0.28). Along it, the static permittivity with the cell held is 19.2, and the stiffness against stretching is 130 GPa. A shear thickness vibration's k² is up to 0.6%, with the normal along (x, y, z) = (0.12, 0.99, 0.00). Its motion is along (x, y, z) = (−0.43, 0.03, 0.90), with an e of 0.20 C/m² in size and a stiffness at zero field of 41.1 GPa. The static permittivity along that normal is 19.1.", "In a film that its substrate holds in the plane, the transverse coefficient e₃₁,f, which is the charge on its faces for a stretch in the plane, is up to 0.32 C/m² in size, with the film's normal along (x, y, z) = (−0.36, 0.89, 0.30). With that normal, e₃₁,f is +0.32 C/m² for a stretch along (x, y, z) = (0.77, 0.46, −0.45), against +0.15 for one across that. Of the +0.32, +0.21 comes from the electrons with the atoms held, and +0.11 from the atoms' shifts, to which the vibration at 193 cm⁻¹ (62% S and 28% Ca, by kinetic energy) gives +0.35. The harvesting figure e₃₁,f²/ε is up to 0.60 GPa, with the normal along (x, y, z) = (−0.36, 0.89, 0.28), where the film's relative permittivity is 19.3.", "In size, the largest longitudinal d is 3.6 pC/N, along (x, y, z) = (−0.41, 0.87, 0.26). The largest voltage coefficient g of a plate with electrodes on its faces, which is d over the free crystal's permittivity, both along its normal, is 21.1 mV m/N, along (x, y, z) = (−0.41, 0.87, 0.25). The largest shear coefficient of any cut is 6.7 pC/N in size, with the field along (x, y, z) = (0.90, 0.43, 0.06), and the shear in a plane that contains the field. The hydrostatic coefficient, which is the polarisation that an equal pressure on all sides gives, is 0.2 pC/N in size. For a field along the polar axis, in whichever sense gives the larger result, the least of the three principal strain coefficients is −1.0 pC/N."]}, "run_times": {"this_property": ["r²SCAN DFPT Γ-point phonons, permittivity and Born charges with their ground state (10 atoms, 4×4×4 k-mesh, further k-points of its own for the field's response): 42 s on 16 vCPUs (Intel Xeon).", "r²SCAN single point with Berry-phase polarisation, 5 runs (10 atoms, 4×4×4 k-mesh): 19 to 30 s each on 4 vCPUs (Intel Xeon), summing to 2.3 min.", "Together these used 20 vCPU-minutes."]}}